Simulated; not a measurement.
{"formula": "Sc2FePt", "space_group": "P4/mmm", "property": "electric field gradients and quadrupole couplings", "method": {"name": "r²SCAN", "program": "dft", "known_error": "These runs use the DFT code's usual PAW data, as the ground state did."}, "notes": ["The gradients are for atoms at rest. Vzz is the tensor's principal value of largest size. A coupling is the size of eQVzz/h, for the isotope's tabulated quadrupole moment Q (Stone, IAEA, INDC(NDS)-0833, 2021).", "Spin–orbit coupling is left out, which can move the gradients at and beside Pt. In our tests it moved some heavy elements' by next to nothing, and Bi's in Bi₂Se₃ by over half.", "We haven't compared a gradient at Pt with measurement, so the known error doesn't cover it.", "The gradients are those of the magnetic state, whose order, uneven filling of the orbitals or slight distortion can give a site a gradient or an asymmetry that the structure's symmetry forbids. Where it makes a site's atoms differ, the largest is given. An NQR line leaves out the hyperfine field of that order, which would split it.", "The remaining notes are on the crystal's structure and ground state.", "r²SCAN puts the magnetic metals Cr, Fe and Co too low in energy beside many of their compounds, so one that has been made can seem unstable, most of all where that element is among its competing phases.", "r²SCAN can give a metal moments that are too large, or that the real one lacks, and can choose the wrong order."], "caution": "Some of these results are doubtful; see the notes after them.", "values": {"sites": {"Sc": {"Vzz_1e21_V_per_m2": 0.1, "asymmetry": 0.0, "isotope": "45Sc", "quadrupole_coupling_size_MHz": 0.551, "highest_NQR_line_MHz": 0.118}, "Fe": {"Vzz_1e21_V_per_m2": -4.57, "asymmetry": 0.0}, "Pt": {"Vzz_1e21_V_per_m2": -14.8, "asymmetry": 0.0, "Vzz_axis": "along c"}}}, "structure": {"cell": {"a": 3.231, "c": 6.569}, "sites": [["Sc", "2g", 0, 0, 0.247], ["Fe", "1c", 0.5, 0.5, 0], ["Pt", "1d", 0.5, 0.5, 0.5]], "relaxed_in": "r²SCAN", "starting_structure": "a calculated one from the Alexandria database"}, "ground_state": {"method": "r²SCAN", "program": "dft", "energy_above_hull_meV_per_atom": 141, "magnetic_order": "ferromagnetic"}, "notes_on_the_results": {"notes": ["By Löwdin's projections in the DFT code, Pt's d orbitals hold 9.05 electrons, and dxy + dx²−y² − (dxz + dyz)/2 − dz² is +0.04, with z along the axis of Vzz. These counts move charge from anions to cations, so they compare only between sites with like neighbours, and to about 0.03 electron. A positive imbalance makes Vzz more positive, but uneven p orbitals, which aren't counted, often outweigh it.", "The gradient at Pt is what is left of large parts that cancel.", "At Sc and Fe, a coarser mesh of k-points may change the gradient by up to a quarter, or by 0.04 × 10²¹ V/m² where it is small."]}, "run_times": {"this_property": ["r²SCAN single point with electric field gradients (4 atoms, 14,872 k-points, spin-polarised): 1.7 min on 16 vCPUs (Intel Xeon).", "r²SCAN single point with electric field gradients on a coarser k-mesh as a check (4 atoms, 5,776 k-points, spin-polarised): 84 s on 4 vCPUs (Intel Xeon).", "r²SCAN single point (4 atoms, 3,150 k-points, spin-polarised): 1.9 min on 4 vCPUs (Intel Xeon).", "Together these used 40 vCPU-minutes."]}}